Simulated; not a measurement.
{"formula": "In2CrF5", "space_group": "P-1", "property": "electric field gradients and quadrupole couplings", "method": {"name": "r²SCAN+U (U = 1 eV on Cr)", "program": "dft", "known_error": "In our tests on 74 crystals, none a known magnet or with a U, 83 quadrupole couplings lay typically 10% from the measured ones, but small ones can be far off, and in four salts with nearly degenerate d orbitals Fe's Mössbauer splittings were mostly 1.6 to 3 times too large."}, "notes": ["The gradients are for atoms at rest. Vzz is the tensor's principal value of largest size. A coupling is the size of eQVzz/h, for the isotope's tabulated quadrupole moment Q (Stone, IAEA, INDC(NDS)-0833, 2021). A site's number counts its element's sites in the structure's order.", "Spin–orbit coupling is left out, which can move the gradients at and beside In. In our tests it moved some heavy elements' by next to nothing, and Bi's in Bi₂Se₃ by over half.", "The gradients are those of the magnetic state, whose order, uneven filling of the orbitals or slight distortion can give a site a gradient or an asymmetry that the structure's symmetry forbids. Where it makes a site's atoms differ, the largest is given. An NQR line leaves out the hyperfine field of that order, which would split it.", "The remaining notes are on the crystal's structure and ground state.", "In our tests on five chlorides and bromides, the gap in r²SCAN with a U was up to 1.5 eV too narrow. We have tested no fluoride, whose gap may be several eV too narrow.", "r²SCAN+U can choose the wrong magnetic order, or give one to a crystal that really has none."], "caution": "Some of these results are doubtful; see the notes after them.", "structure": {"cell": {"a": 5.46, "b": 7.249, "c": 7.869, "alpha": 112.44, "beta": 105.66, "gamma": 99.53}, "sites": [["In", "2i", 0.3159, 0.1091, 0.6674], ["In", "2i", 0.3806, 0.6386, 0.6809], ["Cr", "1a", 0, 0, 0], ["Cr", "1c", 0, 0.5, 0], ["F", "2i", 0.1353, 0.3819, 0.7964], ["F", "2i", 0.1384, 0.773, 0.0149], ["F", "2i", 0.1623, 0.1577, 0.2769], ["F", "2i", 0.3222, 0.1284, 0.982], ["F", "2i", 0.3377, 0.5576, 0.1966]], "relaxed_in": "r²SCAN+U (U = 1 eV on Cr)", "starting_structure": "a guess, made by putting other elements into another crystal's structure, and relaxing or resizing it with learned potentials"}, "values": {"sites": {"In1": {"Vzz_1e21_V_per_m2": -7.77, "asymmetry": 0.18, "Vzz_axis": "at 28° to its shortest bond (to F)", "isotope": "115In", "quadrupole_coupling_size_MHz": 145, "highest_NQR_line_MHz": 24.1}, "In2": {"Vzz_1e21_V_per_m2": -5.94, "asymmetry": 0.58, "Vzz_axis": "at 30° to its shortest bond (to F)", "isotope": "115In", "quadrupole_coupling_size_MHz": 111, "highest_NQR_line_MHz": 18.0}, "Cr1": {"Vzz_1e21_V_per_m2": -4.34, "asymmetry": 0.87, "isotope": "53Cr", "quadrupole_coupling_size_MHz": 15.7, "highest_NQR_line_MHz": 8.8}, "Cr2": {"Vzz_1e21_V_per_m2": 3.26, "asymmetry": 0.32, "isotope": "53Cr", "quadrupole_coupling_size_MHz": 11.8, "highest_NQR_line_MHz": 6.01}, "F1": {"Vzz_1e21_V_per_m2": 9.33, "asymmetry": 0.44}, "F2": {"Vzz_1e21_V_per_m2": 10.6, "asymmetry": 0.39}, "F3": {"Vzz_1e21_V_per_m2": 7.35, "asymmetry": 0.5}, "F4": {"Vzz_1e21_V_per_m2": -7.07, "asymmetry": 0.86}, "F5": {"Vzz_1e21_V_per_m2": 8.46, "asymmetry": 0.68}}}, "ground_state": {"method": "r²SCAN+U", "program": "dft", "energy_above_hull_meV_per_atom": 9, "magnetic_order": "ferromagnetic", "kind_of_order_is_decided_in_this_method": false}, "notes_on_the_results": {"notes": ["By Löwdin's projections, In1's p orbital along the axis of Vzz holds 0.33 electrons, and the two across it 0.25 each on average; In2's p orbital along the axis of Vzz holds 0.29 electrons, and the two across it 0.24 each on average. These counts move charge from anions to cations, so they compare only between sites with like neighbours, and to about 0.03 electron. In our tests an imbalance of under 0.2 electron followed the gradient poorly.", "Where the asymmetry is near 1, Vzz's sign and axis say little.", "The remaining notes are on the crystal's structure and ground state.", "The magnetic order is undecided, since the lowest states are too close to rank with confidence.", "The gap depends on the order: in r²SCAN+U and on the same k-points, another state, with opposed spins and no net moment, has a gap that is 0.12 eV wider."]}, "run_times": {"this_property": ["r²SCAN+U single point with electric field gradients (16 atoms, 240 k-points, spin-polarised): 65 s on 16 vCPUs (AMD EPYC).", "r²SCAN+U single point (16 atoms, 240 k-points, spin-polarised): 74 s on 16 vCPUs (AMD EPYC).", "Together these used 37 vCPU-minutes."]}}